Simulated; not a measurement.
{"formula": "La2Ru2Sn", "space_group": "C2/c", "property": "Bader charges", "method": {"name": "r²SCAN, with Bader's analysis of the density", "program": "our DFT code", "known_error": "In our tests on over 100 crystals, our DFT code's and VASP's mean charges of an element differed by 0.01 e in the median, and by about 0.3 e at most, in perchlorates, where our DFT code's match a calculation with all the electrons."}, "notes": ["A Bader charge is not an oxidation state: in a salt it's usually smaller, and in an alloy it also counts how the atoms share the space.", "Our own script averages the atoms' charges, and gives any maximum of the density on a bond between two like atoms of a non-metal or metalloid to those atoms.", "Electrons between the atoms, as in an electride, count as an atom's unless the density has a maximum there.", "The values leave out spin–orbit coupling."], "structure": {"cell": {"a": 10.22, "b": 5.835, "c": 8.272, "beta": 105.61}, "sites": [["La", "8f", 0.1433, 0.1527, 0.1452], ["Ru", "8f", 0.146, 0.3438, 0.5104], ["Sn", "4e", 0, 0.6258, 0.25]], "relaxed_in": "r²SCAN", "starting_structure": "a calculated one from the Open Quantum Materials Database"}, "values": {"mean_charges_e": {"La": 1.33, "Ru": -1.09, "Sn": -0.46}, "mean_basin_volumes_Å3": {"La": 22.6, "Ru": 23.7, "Sn": 26.1}}, "ground_state": {"method": "r²SCAN", "program": "our DFT code", "energy_above_hull_meV_per_atom": 34, "magnetic_order": "none"}, "run_times": {"this_property": ["Our DFT code, r²SCAN single point with Bader charges (10 atoms, 405 k-points): 20 s on 16 vCPUs (AMD EPYC)."]}}